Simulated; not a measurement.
{"material": "β-Al₁.₂₅In₀.₂₅Ga₀.₅O₃/β-AlGaO₃ on β-Al₁.₂₅In₀.₂₅Ga₀.₅O₃(001)", "family": "junctions of β-Ga₂O₃'s alloys", "design": {"substrate": "beta-Al1.25In0.25Ga0.5O3", "face": "001", "first": "beta-Al1.25In0.25Ga0.5O3", "second": "beta-AlGaO3"}, "junction": "β-Al₁.₂₅In₀.₂₅Ga₀.₅O₃/β-AlGaO₃ on β-Al₁.₂₅In₀.₂₅Ga₀.₅O₃(001)", "structure": "β-gallia", "substrate": "β-Al₁.₂₅In₀.₂₅Ga₀.₅O₃", "face": "(001)", "method": {"program": "dft", "version": "0.2.0 for most permittivities and relaxations of superlattices", "settings": "PAW at 520 eV. Each layer is relaxed in r²SCAN as a strained bulk crystal. Its band edges are those of a dielectric-dependent hybrid, which is PBE0 with its share of exact exchange set once to the inverse of the layer's electronic permittivity in r²SCAN. r²SCAN adds the shifts from a finer k-mesh and from spin–orbit coupling. The potentials at the atoms of an r²SCAN superlattice line up the two layers, whose middles are held while the interfaces relax, and the barriers are the mean of its two interfaces'."}, "check_against_measurements": {"summary": "The barrier for electrons was compared with 10 measured junctions of β-(Al,Ga)₂O₃ on β-Ga₂O₃ (Bhuiyan et al., 2020, 2021 and 2023; Wakabayashi et al., 2018), each a valence offset from photoemission plus measured gaps, with up to 52% Al, which was rounded to eighths. Its mean error was 0.07 eV in a value and 0.12 eV in a change between two junctions, but nine of the ten come from one laboratory and are uncertain by 0.15 to 0.2 eV, and four are on (100), which isn't offered here since its calculated value depends by up to 0.2 eV on where the alloy's cell is cut. The barrier for holes, on which the type of alignment rests, failed its check, and the face's effect, alloys with In or more Al, other substrates and the gaps are unchecked.", "properties": {"barrier for electrons": {"bar": "met", "least_change_taken_as_resolved": "0.2 eV"}}, "failed": {"barrier for holes": "an error in a change of 0.133 eV, against a bar of 0.06 and 0.125 for predicting no change"}}, "warnings": "An alloy is one small ordered cell, the interfaces are undoped, and the atoms don't vibrate. Whether a layer could be grown, or would relax its strain, separate or take another structure, is untested.", "definitions": "The barrier for electrons is the second layer's conduction edge less the first's, and that for holes is the first's valence edge less the second's. Of the four methods, the last is the result, and the only one that the check against measurements speaks of. The substrate only sets the lattice in the plane. Strain is positive under tension, against a lattice that in an alloy is interpolated linearly between calculated ones.", "barriers_from_the_first_layer_into_the_second_eV": {"r²SCAN": {"electrons": 0.233, "holes": -0.037}, "HSE06": {"electrons": 0.27, "holes": -0.044}, "dielectric-dependent hybrid": {"electrons": 0.268, "holes": -0.077}, "that hybrid with spin–orbit coupling": {"electrons": 0.267, "holes": -0.077}}, "calculated_alignment": "between straddling and staggered, as one barrier is under 0.1 eV", "layers": [{"material": "β-Al₁.₂₅In₀.₂₅Ga₀.₅O₃", "is_an_ordered_model_of_an_alloy": true, "strains_along_the_cell_vectors_in_the_plane_percent": [0.0, 0.0], "principal_strains_in_the_plane_percent": [0.0, 0.0], "strain_along_the_growth_percent": 0.24, "mean_bonds_A": {"In–O": 2.127, "Al–O": 1.951, "Al–O in tetrahedra": 1.783, "Ga–O in tetrahedra": 1.837}, "electronic_permittivity_r2scan": 3.31, "share_of_exact_exchange": 0.302, "orbitals_of_the_edges_r2scan": {"valence": {"O 2p": 0.978, "Al 3p": 0.013}, "conduction": {"O 2s": 0.277, "O 2p": 0.115, "In 5s": 0.178, "In 5p": 0.007, "Al 3s": 0.153, "Al 3p": 0.015, "Ga 4s": 0.251}}, "gap_eV": {"r²SCAN": 3.63, "HSE06": 4.727, "dielectric-dependent hybrid": 5.996, "that hybrid with spin–orbit coupling": 5.997}, "structure_before_relaxing_A": {"symbols": ["O", "O", "O", "O", "O", "O", "O", "O", "O", "O", "O", "O", "In", "Al", "Al", "Al", "Al", "Ga", "Al", "Ga"], "cell": [[12.157, 0.0, 0.0], [0.0, 3.005, 0.0], [-1.338045, 0.0, 5.584952]], "positions": [[1.85872, 0.0, 0.614345], [7.93722, 1.5025, 0.614345], [5.685994, 0.0, 1.435333], [11.764494, 1.5025, 1.435333], [9.469113, 0.0, 2.440624], [3.390613, 1.5025, 2.440624], [1.349842, 0.0, 3.144328], [7.428342, 1.5025, 3.144328], [5.132961, 0.0, 4.149619], [-0.945539, 1.5025, 4.149619], [8.960235, 0.0, 4.970607], [2.881735, 1.5025, 4.970607], [7.603474, 0.0, 1.753675], [1.524974, 1.5025, 1.753675], [3.215481, 0.0, 3.831277], [9.293981, 1.5025, 3.831277], [10.788571, 0.0, 1.144915], [4.710071, 1.5025, 1.144915], [0.030384, 0.0, 4.440037], [6.108884, 1.5025, 4.440037]]}, "structure_after_relaxing_A": {"symbols": ["O", "O", "O", "O", "O", "O", "O", "O", "O", "O", "O", "O", "In", "Al", "Al", "Al", "Al", "Ga", "Al", "Ga"], "cell": [[12.157, 0.0, 0.0], [0.0, 3.005, 0.0], [-1.33636, 0.0, 5.598608]], "positions": [[1.781895, 0.0, 0.632279], [8.02589, 1.5025, 0.440901], [5.528732, -0.0, 1.351155], [11.791018, 1.5025, 1.472352], [9.675815, -0.0, 2.553609], [3.253768, 1.5025, 2.416206], [1.29889, -0.0, 3.162443], [7.54991, 1.5025, 3.334275], [4.990582, 0.0, 4.053315], [-0.838173, 1.5025, 4.232874], [9.197922, 0.0, 5.073913], [2.820549, 1.5025, 4.861966], [7.615483, -0.0, 1.792158], [1.451341, 1.5025, 1.772795], [3.123302, 0.0, 3.749838], [9.462925, 1.5025, 3.955941], [10.890928, 0.0, 1.213238], [4.523482, 1.5025, 1.050458], [0.057184, 0.0, 4.491471], [6.00496, 1.5025, 4.37489]]}}, {"material": "β-AlGaO₃", "is_an_ordered_model_of_an_alloy": true, "strains_along_the_cell_vectors_in_the_plane_percent": [1.05, 1.04], "principal_strains_in_the_plane_percent": [1.04, 1.05], "strain_along_the_growth_percent": -0.75, "mean_bonds_A": {"Al–O": 1.942, "Ga–O in tetrahedra": 1.848}, "electronic_permittivity_r2scan": 3.35, "share_of_exact_exchange": 0.298, "orbitals_of_the_edges_r2scan": {"valence": {"O 2p": 0.981, "Ga 4p": 0.008}, "conduction": {"O 2s": 0.308, "O 2p": 0.056, "Al 3s": 0.203, "Ga 4s": 0.427}}, "gap_eV": {"r²SCAN": 3.826, "HSE06": 4.954, "dielectric-dependent hybrid": 6.187, "that hybrid with spin–orbit coupling": 6.187}, "structure_before_relaxing_A": {"symbols": ["O", "O", "O", "O", "O", "O", "O", "O", "O", "O", "O", "O", "Al", "Al", "Al", "Al", "Ga", "Ga", "Ga", "Ga"], "cell": [[12.157, 0.0, 0.0], [0.0, 3.005, 0.0], [-1.366919, 0.0, 5.511499]], "positions": [[1.855544, 0.0, 0.606265], [7.934044, 1.5025, 0.606265], [5.678574, 0.0, 1.416455], [11.757074, 1.5025, 1.416455], [9.456495, 0.0, 2.408525], [3.377995, 1.5025, 2.408525], [1.333586, 0.0, 3.102974], [7.412086, 1.5025, 3.102974], [5.111507, 0.0, 4.095044], [-0.966993, 1.5025, 4.095044], [8.934537, 0.0, 4.905234], [2.856037, 1.5025, 4.905234], [7.594407, 0.0, 1.730611], [1.515907, 1.5025, 1.730611], [3.195674, 0.0, 3.780888], [9.274174, 1.5025, 3.780888], [10.782652, 0.0, 1.129857], [4.704152, 1.5025, 1.129857], [0.007429, 0.0, 4.381642], [6.085929, 1.5025, 4.381642]]}, "structure_after_relaxing_A": {"symbols": ["O", "O", "O", "O", "O", "O", "O", "O", "O", "O", "O", "O", "Al", "Al", "Al", "Al", "Ga", "Ga", "Ga", "Ga"], "cell": [[12.157, 0.0, 0.0], [0.0, 3.005, 0.0], [-1.425679, 0.0, 5.504237]], "positions": [[1.80412, -0.0, 0.63837], [7.88262, 1.5025, 0.63837], [5.729369, -0.0, 1.43974], [11.807869, 1.5025, 1.43974], [9.393944, -0.0, 2.40143], [3.315444, 1.5025, 2.40143], [1.337377, -0.0, 3.102807], [7.415877, 1.5025, 3.102807], [5.001952, -0.0, 4.064497], [-1.076548, 1.5025, 4.064497], [8.927201, -0.0, 4.865867], [2.848701, 1.5025, 4.865867], [7.574526, -0.0, 1.743274], [1.496026, 1.5025, 1.743274], [3.156795, -0.0, 3.760963], [9.235295, 1.5025, 3.760963], [10.784231, -0.0, 1.140639], [4.705731, 1.5025, 1.140639], [-0.05291, -0.0, 4.363598], [6.02559, 1.5025, 4.363598]]}}], "superlattice": {"thicknesses_A": {"β-Al₁.₂₅In₀.₂₅Ga₀.₅O₃": 14.0, "β-AlGaO₃": 13.8}, "atoms_held": [1, 4, 7, 10, 13, 16, 19, 21, 23, 25, 26, 28, 31, 34, 37, 39, 41, 44, 46, 48, 51, 53, 54, 56, 58, 60, 63, 66, 69, 72, 75, 78, 80, 82, 85, 88, 91, 93, 95, 98], "structure_before_relaxing_A": {"symbols": ["O", "O", "O", "O", "O", "O", "O", "O", "O", "O", "O", "O", "O", "O", "O", "O", "O", "O", "O", "O", "O", "O", "O", "O", "O", "O", "O", "O", "O", "O", "In", "In", "In", "Al", "Al", "Al", "Al", "Al", "Al", "Al", "Al", "Al", "Al", "Ga", "Ga", "Ga", "Al", "Al", "Ga", "Ga", "O", "O", "O", "O", "O", "O", "O", "O", "O", "O", "O", "O", "O", "O", "O", "O", "O", "O", "O", "O", "O", "O", "O", "O", "O", "O", "O", "O", "O", "O", "Al", "Al", "Al", "Al", "Al", "Al", "Al", "Al", "Al", "Al", "Ga", "Ga", "Ga", "Ga", "Ga", "Ga", "Ga", "Ga", "Ga", "Ga"], "cell": [[12.157, 0.0, 0.0], [0.0, 3.005, 0.0], [5.251902, 0.0, 27.757112]], "positions": [[1.781895, 0.0, 0.632279], [12.602535, 0.0, 6.230887], [11.266175, 0.0, 11.829495], [8.02589, 1.5025, 0.440901], [6.68953, 1.5025, 6.039509], [5.35317, 1.5025, 11.638117], [5.528732, 0.0, 1.351155], [4.192372, 0.0, 6.949763], [2.856012, 0.0, 12.548371], [11.791018, 1.5025, 1.472352], [10.454658, 1.5025, 7.07096], [9.118298, 1.5025, 12.669568], [9.675815, 0.0, 2.553609], [8.339455, 0.0, 8.152217], [7.003095, 0.0, 13.750825], [3.253768, 1.5025, 2.416206], [1.917408, 1.5025, 8.014814], [12.738048, 1.5025, 13.613422], [1.29889, 0.0, 3.162443], [12.11953, 0.0, 8.761051], [7.54991, 1.5025, 3.334275], [6.21355, 1.5025, 8.932883], [4.990582, 0.0, 4.053315], [3.654222, 0.0, 9.651923], [11.318827, 1.5025, 4.232874], [9.982467, 1.5025, 9.831482], [9.197922, 0.0, 5.073913], [7.861562, 0.0, 10.672521], [2.820549, 1.5025, 4.861966], [13.641189, 1.5025, 10.460574], [7.615483, 0.0, 1.792158], [6.279123, 0.0, 7.390766], [4.942763, 0.0, 12.989374], [1.451341, 1.5025, 1.772795], [12.271981, 1.5025, 7.371403], [10.935621, 1.5025, 12.970011], [3.123302, 0.0, 3.749838], [1.786942, 0.0, 9.348446], [9.462925, 1.5025, 3.955941], [8.126565, 1.5025, 9.554549], [10.890928, 0.0, 1.213238], [9.554568, 0.0, 6.811846], [8.218208, 0.0, 12.410454], [4.523482, 1.5025, 1.050458], [3.187122, 1.5025, 6.649066], [14.007762, 1.5025, 12.247674], [12.214184, 0.0, 4.491471], [10.877824, 0.0, 10.090079], [6.00496, 1.5025, 4.37489], [4.6686, 1.5025, 9.973498], [9.907381, 0.0, 17.387008], [8.481701, 0.0, 22.891246], [3.828881, 1.5025, 17.387008], [14.560202, 1.5025, 22.891246], [13.83263, 0.0, 18.188379], [12.40695, 0.0, 23.692615], [7.75413, 1.5025, 18.188379], [6.328451, 1.5025, 23.692615], [5.340204, 0.0, 19.150068], [16.071525, 0.0, 24.654306], [11.418704, 1.5025, 19.150068], [9.993025, 1.5025, 24.654306], [10.866317, 0.0, 14.347208], [9.440638, 0.0, 19.851445], [8.014959, 0.0, 25.355682], [4.787817, 1.5025, 14.347208], [15.519138, 1.5025, 19.851445], [14.093458, 1.5025, 25.355682], [14.530892, 0.0, 15.308898], [13.105212, 0.0, 20.813135], [11.679533, 0.0, 26.317372], [8.452392, 1.5025, 15.308898], [7.026713, 1.5025, 20.813135], [5.601034, 1.5025, 26.317372], [6.299141, 0.0, 16.110268], [4.873462, 0.0, 21.614506], [15.604783, 0.0, 27.118742], [12.377641, 1.5025, 16.110268], [10.951962, 1.5025, 21.614506], [9.526282, 1.5025, 27.118742], [3.520787, 0.0, 18.491912], [14.252108, 0.0, 23.99615], [9.599286, 1.5025, 18.491912], [8.173607, 1.5025, 23.99615], [12.685734, 0.0, 15.005364], [11.260056, 0.0, 20.509602], [9.834376, 0.0, 26.013838], [6.607235, 1.5025, 15.005364], [5.181556, 1.5025, 20.509602], [15.912877, 1.5025, 26.013838], [6.730491, 0.0, 17.889278], [5.304813, 0.0, 23.393514], [12.808992, 1.5025, 17.889278], [11.383312, 1.5025, 23.393514], [9.47603, 0.0, 15.607999], [8.05035, 0.0, 21.112236], [6.624671, 0.0, 26.616473], [3.39753, 1.5025, 15.607999], [14.128851, 1.5025, 21.112236], [12.703172, 1.5025, 26.616473]]}, "structure_after_relaxing_A": {"symbols": ["O", "O", "O", "O", "O", "O", "O", "O", "O", "O", "O", "O", "O", "O", "O", "O", "O", "O", "O", "O", "O", "O", "O", "O", "O", "O", "O", "O", "O", "O", "In", "In", "In", "Al", "Al", "Al", "Al", "Al", "Al", "Al", "Al", "Al", "Al", "Ga", "Ga", "Ga", "Al", "Al", "Ga", "Ga", "O", "O", "O", "O", "O", "O", "O", "O", "O", "O", "O", "O", "O", "O", "O", "O", "O", "O", "O", "O", "O", "O", "O", "O", "O", "O", "O", "O", "O", "O", "Al", "Al", "Al", "Al", "Al", "Al", "Al", "Al", "Al", "Al", "Ga", "Ga", "Ga", "Ga", "Ga", "Ga", "Ga", "Ga", "Ga", "Ga"], "cell": [[12.157, 0.0, 0.0], [0.0, 3.005, 0.0], [5.251902, 0.0, 27.757112]], "positions": [[1.791853, 0.0, 0.682754], [12.602535, 0.0, 6.230887], [11.286328, -0.0, 11.814502], [8.083427, 1.5025, 0.434541], [6.68953, 1.5025, 6.039509], [5.33495, 1.5025, 11.62332], [5.539064, 0.0, 1.401187], [4.192372, 0.0, 6.949763], [2.817036, -0.0, 12.521959], [11.780747, 1.5025, 1.440156], [10.454658, 1.5025, 7.07096], [9.123294, 1.5025, 12.666305], [9.681375, 0.0, 2.555201], [8.339455, 0.0, 8.152217], [6.943994, -0.0, 13.674026], [3.252603, 1.5025, 2.435844], [1.917408, 1.5025, 8.014814], [12.747401, 1.5025, 13.625545], [1.294221, 0.0, 3.168002], [12.11953, 0.0, 8.761051], [7.550083, 1.5025, 3.328871], [6.21355, 1.5025, 8.932883], [4.986798, -0.0, 4.072874], [3.654222, 0.0, 9.651923], [11.321588, 1.5025, 4.22888], [9.982467, 1.5025, 9.831482], [9.197922, 0.0, 5.073913], [7.862085, -0.0, 10.662818], [2.820549, 1.5025, 4.861966], [13.631061, 1.5025, 10.449369], [7.628658, 0.0, 1.777536], [6.279123, 0.0, 7.390766], [4.874714, -0.0, 12.952553], [1.438232, 1.5025, 1.801361], [12.271981, 1.5025, 7.371403], [10.954256, 1.5025, 12.952042], [3.128365, 0.0, 3.757769], [1.786942, 0.0, 9.348446], [9.461364, 1.5025, 3.952124], [8.126565, 1.5025, 9.554549], [10.868042, 0.0, 1.188082], [9.554568, 0.0, 6.811846], [8.2119, -0.0, 12.393796], [4.539219, 1.5025, 1.089788], [3.187122, 1.5025, 6.649066], [13.978164, 1.5025, 12.236388], [12.214184, 0.0, 4.491471], [10.879449, -0.0, 10.07951], [6.00496, 1.5025, 4.37489], [4.665297, 1.5025, 9.95815], [9.933723, -0.0, 17.40618], [8.481701, 0.0, 22.891246], [3.813369, 1.5025, 17.395268], [14.560202, 1.5025, 22.891246], [13.83263, 0.0, 18.188379], [12.414414, -0.0, 23.710926], [7.75413, 1.5025, 18.188379], [6.3252, 1.5025, 23.673385], [5.340204, 0.0, 19.150068], [16.089155, 0.0, 24.679787], [11.418704, 1.5025, 19.150068], [9.982148, 1.5025, 24.636126], [10.825166, -0.0, 14.317831], [9.440638, 0.0, 19.851445], [7.994211, 0.0, 25.331292], [4.809122, 1.5025, 14.498447], [15.519138, 1.5025, 19.851445], [14.123183, 1.5025, 25.350254], [14.502161, -0.0, 15.259127], [13.105212, 0.0, 20.813135], [11.627799, 0.0, 26.306186], [8.505111, 1.5025, 15.361052], [7.026713, 1.5025, 20.813135], [5.639972, 1.5025, 26.320904], [6.35978, 0.0, 16.123342], [4.873462, 0.0, 21.614506], [15.709547, 0.0, 27.212393], [12.36561, 1.5025, 16.095746], [10.951962, 1.5025, 21.614506], [9.438712, 1.5025, 27.064416], [3.520787, 0.0, 18.491912], [14.285448, 0.0, 24.001596], [9.599286, 1.5025, 18.491912], [8.155115, 1.5025, 23.985351], [12.640783, -0.0, 14.968482], [11.260056, 0.0, 20.509602], [9.792734, 0.0, 25.975939], [6.69058, 1.5025, 15.039417], [5.181556, 1.5025, 20.509602], [15.942352, 1.5025, 26.082888], [6.738055, 0.0, 17.902856], [5.304813, 0.0, 23.393514], [12.799506, 1.5025, 17.88312], [11.383312, 1.5025, 23.393514], [9.504784, -0.0, 15.633079], [8.05035, 0.0, 21.112236], [6.644093, 0.0, 26.642956], [3.337189, 1.5025, 15.641502], [14.128851, 1.5025, 21.112236], [12.671361, 1.5025, 26.510438]]}}, "run_times": ["r²SCAN relaxation of a strained layer in the DFT code, 2 runs (20 atoms): 47 to 56 s each on 16 vCPUs (AMD EPYC, Intel Xeon).", "r²SCAN bands and permittivity of a strained layer in the DFT code, 2 runs (20 atoms): 117 to 175 s each on 16 vCPUs (Intel Xeon).", "r²SCAN, HSE06, dielectric-dependent hybrid and spin–orbit levels of a strained layer in the DFT code, 2 runs (20 atoms): 42 to 163 s each on 16 vCPUs (AMD EPYC, Intel Xeon).", "r²SCAN relaxation of the superlattice (100 atoms): 107 s on 16 vCPUs (Intel Xeon)."]}